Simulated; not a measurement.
{"formula": "Sc2TiNi2", "space_group": "Immm", "property": "plasma frequency and Fermi velocity", "method": {"name": "r²SCAN", "program": "The DFT code and BoltzTraP2 26.3.1", "known_error": "In our tests on 28 metals, its plasma frequencies missed the measured ones by 13% in the median and were mostly too high, most of all in the magnets Fe and FeSn, at 1.7 and 2.6 times the measured."}, "notes": ["BoltzTraP2 interpolated the bands from 1024 irreducible k-points. The sums over the Fermi surface are at 300 K, without spin–orbit coupling. The plasma frequency is Drude's, unscreened. All electrons are taken to have one mean free path λ, which isn't calculated. Correlations that make electrons heavier are left out."], "structure": {"cell": {"a": 3.978, "b": 5.234, "c": 8.048}, "sites": [["Sc", "4i", 0, 0, 0.2953], ["Ti", "2b", 0, 0.5, 0.5], ["Ni", "4g", 0, 0.2732, 0]], "relaxed_in": "r²SCAN", "starting_structure": "a calculated one from the Alexandria database"}, "values": {"plasma_frequency_eV": 3.02, "rms_fermi_velocity_1e5_m_per_s": 2.52, "resistivity_times_mean_free_path_1e-16_ohm_m2": 14.6, "lowest_plasma_frequency_eV": 2.94, "highest_plasma_frequency_eV": 3.12, "resistivity_times_mean_free_path_along_best_axis_1e-16_ohm_m2": 13.1, "resistivity_times_mean_free_path_along_worst_axis_1e-16_ohm_m2": 15.6}, "ground_state": {"method": "r²SCAN", "program": "dft", "energy_above_hull_meV_per_atom": 88, "magnetic_order": "none"}, "notes_on_the_results": {"notes": ["The plasma frequency is 3.12 eV along a, 2.99 along c and 2.94 along b, with a root mean square of 3.02. On their own k-mesh, these sums have 0.92 states per eV and atom at the Fermi level.", "The resistivity times λ is 13.1 × 10⁻¹⁶ Ω m² along a, 15.3 along c and 15.6 along b, with a harmonic mean of 14.6."]}, "run_times": {"this_property": ["r²SCAN single point with band energies, 4 runs (5 atoms, 576 k-points): from 21 s (bands at 152 k-points) to 30 s (bands at 320 k-points) on 4 vCPUs (Intel Xeon), summing to 1.7 min.", "r²SCAN single point with band energies (5 atoms, 576 k-points, bands at 1,024 k-points): 13 s on 16 vCPUs (Intel Xeon).", "BoltzTraP2, band interpolation and Boltzmann transport, 3 runs (5 atoms, 7 bands): from 4 s (152 irreducible k-points) to 7 s (1,024 irreducible k-points) on 4 vCPUs (AMD EPYC), summing to 16 s.", "Together these used 11 vCPU-minutes."]}}